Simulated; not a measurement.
{"formula": "Fr3Ca2At2Br5", "space_group": "I4/mmm", "property": "electric field gradients and quadrupole couplings", "method": {"name": "r²SCAN+rVV10", "program": "dft", "known_error": "In our tests on 74 crystals, 83 quadrupole couplings of various elements lay typically 10% from the measured ones, and within 25% four times in five, though small ones can be far off."}, "notes": ["The gradients are for atoms at rest. Vzz is the tensor's principal value of largest size. A coupling is the size of eQVzz/h, for the isotope's tabulated quadrupole moment Q (Stone, IAEA, INDC(NDS)-0833, 2021). A site's number counts its element's sites in the structure's order.", "Spin–orbit coupling is left out, which can move the gradients at and beside At. In our tests it moved some heavy elements' by next to nothing, and Bi's in Bi₂Se₃ by over half.", "We haven't compared a gradient at Fr1, Fr2 and At with measurement, so the known error doesn't cover it.", "The remaining notes are on the crystal's structure and ground state.", "Nearly all the compounds of At and Fr from which the hull is built are copies of like elements' compounds, so a missing competing phase is likelier than usual.", "Spin–orbit coupling, left out unless a result names it, is strong in At. In our r²SCAN tests it raised four astatides' formation energies by 0.2 eV per At atom, lowered KAtF₄'s by as much, and narrowed the astatides' gaps by up to 0.9 eV.", "The gap in r²SCAN+rVV10 is typically 20 to 30% too narrow, by our tests.", "With spin–orbit coupling a gap in r²SCAN+rVV10 is usually too narrow, so it needn't be nearer the real one than the gap without."], "structure": {"cell": {"a": 5.701, "c": 30.782}, "sites": [["Fr", "2a", 0, 0, 0], ["Fr", "4e", 0, 0, 0.1745], ["Ca", "4e", 0, 0, 0.4072], ["At", "4e", 0, 0, 0.3033], ["Br", "2b", 0, 0, 0.5], ["Br", "8g", 0, 0.5, 0.0896]], "relaxed_in": "r²SCAN+rVV10", "starting_structure": "a guess, made by putting other elements into another crystal's structure, with its cell estimated from like compounds, by learned potentials and a fit to DFT's volumes"}, "values": {"sites": {"Fr1": {"Vzz_1e21_V_per_m2": 1.28, "asymmetry": 0.0}, "Fr2": {"Vzz_1e21_V_per_m2": 1.09, "asymmetry": 0.0}, "Ca": {"Vzz_1e21_V_per_m2": 0.124, "asymmetry": 0.0, "isotope": "43Ca", "quadrupole_coupling_size_MHz": 0.123, "highest_NQR_line_MHz": 0.026}, "At": {"Vzz_1e21_V_per_m2": 16.2, "asymmetry": 0.0}, "Br1": {"Vzz_1e21_V_per_m2": 8.93, "asymmetry": 0.0, "Vzz_axis": "along c (towards a neighbouring Ca)", "isotope": "79Br", "quadrupole_coupling_size_MHz": 66.7, "highest_NQR_line_MHz": 33.3}, "Br2": {"Vzz_1e21_V_per_m2": 8.51, "asymmetry": 0.15, "Vzz_axis": "at right angles to c (towards a neighbouring Ca)", "isotope": "79Br", "quadrupole_coupling_size_MHz": 63.5, "highest_NQR_line_MHz": 31.9}}}, "ground_state": {"method": "r²SCAN+rVV10", "program": "dft", "energy_above_hull_meV_per_atom": 0, "magnetic_order": "none"}, "notes_on_the_results": {"notes": ["By Löwdin's projections, Br1's p orbital along the axis of Vzz holds 1.80 electrons, and the two across it 1.90 each on average; Br2's p orbital along the axis of Vzz holds 1.80 electrons, and the two across it 1.90 each on average. These counts move charge from anions to cations, so they compare only between sites with like neighbours, and to about 0.03 electron. In our tests an imbalance of under 0.2 electron followed the gradient poorly."]}, "run_times": {"this_property": ["r²SCAN+rVV10 single point with electric field gradients (12 atoms, 100 k-points): 53 s on 4 vCPUs (Intel Xeon).", "r²SCAN+rVV10 single point (12 atoms, 100 k-points): 83 s on 4 vCPUs (Intel Xeon).", "Together these used 9.1 vCPU-minutes."]}}